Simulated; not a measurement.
{"formula": "Ce3Si2S8Br", "space_group": "C2/c", "property": "surface energy and band edges", "of": {"face": "(0 0 1)", "termination": "Si, with S at 0.22 Å beneath it as cut"}, "method": {"name": "r²SCAN on a slab", "program": "dft"}, "notes": ["The cut breaks 6.5 Ce–S (3.05 to 3.37 Å) and 3.2 Si–S (2.11 Å) bonds per nm², for the two new faces together.", "The slab is bare and stoichiometric. A learned potential (PET-OMat) chose its cut and starting positions, from which r²SCAN relaxed it, with its middle held.", "The remaining notes are on the crystal's structure and ground state.", "r²SCAN leaves the 4f electron of trivalent Ce at the Fermi level, which can make an insulator a metal. A partly filled 4f shell has several states in r²SCAN, and a calculation can end in one that is up to 0.1 eV per atom above the lowest.", "r²SCAN can choose the wrong magnetic order, or give one to a crystal that really has none."], "caution": "Some of these results are doubtful; see the notes after them.", "values": {"surface_energy_J_per_m2": null, "ionisation_energy_eV": null, "electron_affinity_eV": null}, "structure": {"cell": {"a": 15.817, "b": 7.783, "c": 11.015, "beta": 97.07}, "sites": [["Ce", "4e", 0, 0.1093, 0.25], ["Ce", "8f", 0.1953, 0.3778, 0.6845], ["Si", "8f", 0.1603, 0.0334, 0.0307], ["S", "8f", 0.067, 0.1549, 0.5506], ["S", "8f", 0.1457, 0.2473, 0.1434], ["S", "8f", 0.1489, 0.0924, 0.8421], ["S", "8f", 0.2167, 0.4288, 0.4151], ["Br", "4e", 0, 0.5055, 0.25]], "relaxed_in": "r²SCAN", "starting_structure": "a measured one from the Crystallography Open Database", "slab": {"atoms": 56, "thickness_A": 21.9, "surface_cell": {"a": 7.78, "b": 8.81, "gamma": 116.2}}}, "ground_state": {"method": "r²SCAN", "program": "dft", "energy_above_hull_meV_per_atom": 0, "magnetic_order": "ferrimagnetic", "kind_of_order_is_decided_in_this_method": false}, "notes_on_the_results": {"notes": ["Those differ slightly, which adds to the error of any difference between the runs, and can by itself fail a check.", "The slab, or the cell that it's set against, may not have kept the crystal's state of spins and orbitals. So its figures are unreliable, and none is given as a value.", "The remaining notes are on the crystal's structure and ground state.", "The magnetic order is undecided, since the lowest states are too close to rank with confidence.", "Beside the open 4f shell of trivalent Ce, the gap in r²SCAN usually opens at the 4f levels, and one of this size was typically a third of HSE06's in our tests."], "on_the_method": {"known_error": "None applies, since it gives no value."}}, "run_times": {"this_property": ["The learned potential PET-OMat, first guess at the structure, which DFT may not use (28 atoms): 9 s on 4 vCPUs (AMD EPYC).", "The learned potential PET-OMat, screening and relaxations of candidate slabs, 4 runs: from 47 s (at most 96 atoms, 1 face) to 5.4 min (at most 96 atoms, 12 faces) on 16 vCPUs, summing to 10 min.", "r²SCAN relaxation in a fixed cell, 6 runs (spin-polarised, cell with vacuum): from 3.3 min (28 atoms, 9 k-points, 7 steps) to 16 min (84 atoms, 6 k-points, 12 steps) on 16 vCPUs (Intel Xeon), summing to 51 min.", "r²SCAN single point, 13 runs (spin-polarised): from 60 s (28 atoms, 6 k-points, cell with vacuum) to 29 min (84 atoms, 12 k-points, cell with vacuum) on 16 vCPUs (Intel Xeon), summing to 2.3 h.", "r²SCAN single point (84 atoms, 35 k-points, spin-polarised, cell with vacuum): 47 min on 32 vCPUs (Intel Xeon).", "r²SCAN single point with band energies, 3 runs (spin-polarised, cell with vacuum): from 8.8 min to 18 min (both of those: 84 atoms, 12 k-points, bands at 17 k-points) on 16 vCPUs, summing to 38 min.", "HSE06 single point with band energies (28 atoms, 15 k-points, bands at 4 k-points, spin-polarised): 32 min on 32 vCPUs (Intel Xeon).", "r²SCAN single point with band energies, 2 runs (28 atoms, bands at 1 k-point, spin-polarised): 7.2 min (15 k-points) and 12 min (30 k-points) on 16 vCPUs (Intel Xeon).", "HSE06 single point, with its SCF unconverged, 4 runs (56 atoms, spin-polarised, cell with vacuum): from 30 min (4 k-points) to 56 min (6 k-points) on 32 vCPUs (Intel Xeon), summing to 2.6 h.", "HSE06 single point, with its SCF unconverged, 2 runs (28 atoms, 6 k-points, spin-polarised, cell with vacuum): 3.5 to 11 min each on 16 vCPUs.", "r²SCAN single point, with its SCF unconverged (28 atoms, 4×4×4 k-mesh, spin-polarised): 11 min on 16 vCPUs (Intel Xeon).", "r²SCAN single point (28 atoms, 4×4×4 k-mesh, spin-polarised): 21 min on 16 vCPUs (Intel Xeon).", "Together these used 208 vCPU-hours.", "These runs were for 4 cuts of its faces together."]}}